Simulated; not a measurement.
{"formula": "LiCuPdCl6", "space_group": "P4_2nm", "property": "refractive index and optical absorption", "method": {"name": "r²SCAN by independent particles, moved to HSE06's gap, without excitons, local fields, phonons or spin–orbit coupling", "program": "dft", "known_error": "We have no test on magnets, and in our tests on 54 other crystals with direct gaps over 1.2 eV, it missed the refractive index measured below the gap by 3% on average."}, "notes": ["The onsets share the error of HSE06's gap. In our tests on 44 magnetic insulators of 3d metals, HSE06 missed the measured gap, mostly an edge of absorption, by 0.7 eV on average, and was usually too wide.", "The remaining notes are on the crystal's structure and ground state.", "r²SCAN binds monovalent Cu in halides too weakly against divalent Cu and the metal, by 0.3 to 0.5 eV for each Cu atom in our tests against measurement. So it makes the real CuCl, CuBr and CuI unstable, and halides with less Cu too stable.", "r²SCAN can choose the wrong magnetic order, or give one to a crystal that really has none."], "caution": "Some of these results are doubtful; see the notes after them.", "values": {"refractive_index_at_long_wavelengths": 2.63, "electronic_permittivity": 6.94, "refractive_index_at_589_nm": 2.38, "refractive_index_at_589_nm_by_polarisation": {"across c": 2.03, "along c": 3.11}, "birefringence_at_long_wavelengths": 0.212, "birefringence_at_589_nm": 1.08, "abbe_number": null, "onset_of_direct_absorption_at_1_per_μm_eV": 1.54, "onset_above_band_gap_eV": 0.03, "onset_of_direct_absorption_at_10_per_μm_eV": 1.79, "direct_absorption_at_589_nm_per_μm": 34, "efficiency_of_an_ideal_solar_cell_0.5_μm_thick_by_direct_absorption_percent": 30.2}, "structure": {"cell": {"a": 6.015, "c": 10.486}, "sites": [["Li", "2a", 0, 0, 0], ["Cu", "2a", 0, 0, 0.3268], ["Pd", "2a", 0, 0, 0.6653], ["Cl", "4c", 0.1811, 0.1811, 0.4957], ["Cl", "4c", 0.1869, 0.1869, 0.8265], ["Cl", "4c", 0.1925, 0.1925, 0.1746]], "relaxed_in": "r²SCAN", "starting_structure": "a calculated one from the Alexandria database"}, "ground_state": {"method": "r²SCAN", "program": "dft", "energy_above_hull_meV_per_atom": 49, "magnetic_order": "antiferromagnetic"}, "notes_on_the_results": {"notes": ["Every transition is moved up by 1.05 eV, which makes the least direct gap 1.54 eV, as in HSE06. The band gap in HSE06 is 1.51 eV, and without phonons nothing is absorbed between the two.", "The transition across r²SCAN's least direct gap is weak: its Kane energy 2|p|²/m is 0.04 eV, as a mean over polarisations (0.05 across c and 0.00 along c). The first transition at that point whose mean Kane energy is 1 eV or more lies 2.48 eV higher.", "Some polarisation reaches 1 per μm at 1.54 eV, and at 1.74 eV all of them do, a spread of 0.20 eV. By axis, it is first reached at 1.54 eV across c and 1.74 eV along c.", "Up to 9 eV, the mean ε₂, smoothed by 0.1 eV, has peaks of 11 at 2.0 eV, 6.4 at 2.8 eV, 5.1 at 4.0 eV and 3.3 at 4.9 eV.", "Light of 589 nm lies above the direct gap, so the index there is the real part of a complex one, which we haven't tested and which can change fast with the wavelength. The mean index doesn't rise from 656 nm to 486, where it is 4.28 and 2.31, so it has no Abbe number.", "Sunlight (AM1.5G) offers 28.7 mA/cm² above the band gap of 1.51 eV, of which a film 500 nm thick on a mirror, with no reflection at its front, absorbs 27.1. With only the radiative loss of a perfect absorber with that gap, a film's efficiency would be 30.2%. That is as uncertain as the absorption near the edge.", "The shift exceeds the gap that it corrects, so the strength of the absorption near the edge is uncertain. Where that absorption is strong, the index is uncertain too, even at long wavelengths. In a magnet one shift for all transitions is crude, and those within an ion's own shell, which colour many such crystals, are missing.", "The remaining notes are on the crystal's structure and ground state.", "Without a U, the gap in r²SCAN of a compound with moments on an open d shell can be several times too narrow."]}, "run_times": {"this_property": ["HSE06 single point with band energies (36 atoms, 9 k-points, bands at 5 k-points, spin-polarised): 1.8 min on 32 vCPUs (Intel Xeon).", "r²SCAN single point with independent-particle optics (36 atoms, 75 k-points, 327 bands, k·p interpolation between the k-points, spin-polarised): 74 s on 16 vCPUs (AMD EPYC).", "r²SCAN single point with independent-particle optics (36 atoms, 75 k-points, 1 k-point for the optics, 64 empty bands, spin-polarised): 95 s on 16 vCPUs (Intel Xeon).", "Together these used 1.7 vCPU-hours."]}}